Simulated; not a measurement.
{"formula": "V6FeRu", "space_group": "Cmmm", "property": "plasma frequency and Fermi velocity", "method": {"name": "r²SCAN", "program": "The DFT code and BoltzTraP2 26.3.1", "known_error": "In our tests on 28 metals, its plasma frequencies missed the measured ones by 13% in the median and were mostly too high, most of all in the magnets Fe and FeSn, at 1.7 and 2.6 times the measured."}, "notes": ["BoltzTraP2 interpolated the bands from 869 irreducible k-points. The sums over the Fermi surface are at 300 K, without spin–orbit coupling. The plasma frequency is Drude's, unscreened. All electrons are taken to have one mean free path λ, which isn't calculated. Correlations that make electrons heavier are left out.", "These are the figures of the magnetic order that is given, and can change much with that order.", "The remaining notes are on the crystal's structure and ground state.", "r²SCAN puts the magnetic metals Cr, Fe and Co too low in energy beside many of their compounds, so one that has been made can seem unstable, most of all where that element is among its competing phases.", "r²SCAN can give a metal moments that are too large, or that the real one lacks, and can choose the wrong order."], "structure": {"cell": {"a": 5.881, "b": 8.353, "c": 4.17}, "sites": [["V", "4e", 0.25, 0.25, 0], ["V", "4h", 0.2466, 0, 0.5], ["V", "4j", 0, 0.2479, 0.5], ["Fe", "2a", 0, 0, 0], ["Ru", "2b", 0.5, 0, 0]], "relaxed_in": "r²SCAN", "starting_structure": "a calculated one from the Alexandria database"}, "values": {"plasma_frequency_eV": 4.81, "rms_fermi_velocity_1e5_m_per_s": 4.5, "resistivity_times_mean_free_path_1e-16_ohm_m2": 10.6, "lowest_plasma_frequency_eV": 4.69, "highest_plasma_frequency_eV": 5.0, "resistivity_times_mean_free_path_along_best_axis_1e-16_ohm_m2": 9.81, "resistivity_times_mean_free_path_along_worst_axis_1e-16_ohm_m2": 11.8, "spin_polarisation_of_current_percent": -24}, "ground_state": {"method": "r²SCAN", "program": "dft", "energy_above_hull_meV_per_atom": 28, "magnetic_order": "ferrimagnetic"}, "notes_on_the_results": {"notes": ["The plasma frequency is 5.00 eV along a, 4.74 along c and 4.69 along b, with a root mean square of 4.81.", "The resistivity times λ is 9.81 × 10⁻¹⁶ Ω m² along a, 10.4 along c and 11.8 along b, with a harmonic mean of 10.6.", "The mean plasma frequency is 2.97 eV for the majority spin and 3.79 eV for the minority spin, which add in squares. In these sums the two spins have 0.33 and 0.23 states per eV and atom, with root-mean-square velocities of 3.61 and 5.56 × 10⁵ m/s. With one relaxation time, the current's spin polarisation is 24%, in favour of the minority spin."]}, "run_times": {"this_property": ["r²SCAN single point with band energies, 6 runs (8 atoms, 864 k-points, spin-polarised): from 16 s (bands at 128 k-points) to 35 s (bands at 320 k-points) on 16 vCPUs (AMD EPYC), summing to 2.7 min.", "BoltzTraP2, band interpolation and Boltzmann transport, 3 runs (8 atoms): from 9 s (17 bands, 128 irreducible k-points) to 15 s (19 bands, 869 irreducible k-points) on 4 vCPUs (AMD EPYC), summing to 36 s.", "Together these used 46 vCPU-minutes."]}}